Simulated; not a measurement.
{"formula": "Ac2ScGaO6", "space_group": "Fm-3m", "property": "refractive index and optical absorption", "method": {"name": "r²SCAN by independent particles, moved to HSE06's gap, without excitons, local fields, phonons or spin–orbit coupling", "program": "dft", "known_error": "In our tests on 54 crystals with direct gaps over 1.2 eV, it missed the refractive index measured below the gap by 3% on average, while Abbe numbers were about a quarter too high, and absorption near the edge was often only half the measured."}, "notes": ["The remaining notes are on the crystal's structure and ground state.", "The gap in r²SCAN is typically 20 to 30% too narrow, by our tests."], "caution": "Some of these results are doubtful; see the notes after them.", "structure": {"cell": {"a": 8.033}, "sites": [["Sc", "4a", 0, 0, 0], ["Ga", "4b", 0.5, 0.5, 0.5], ["Ac", "8c", 0.25, 0.25, 0.25], ["O", "24e", 0.2556, 0, 0]], "relaxed_in": "r²SCAN", "starting_structure": "a calculated one from the Alexandria database"}, "values": {"refractive_index_at_long_wavelengths": 2.07, "electronic_permittivity": 4.28, "refractive_index_at_589_nm": 2.1, "abbe_number": 44, "onset_of_direct_absorption_at_1_per_μm_eV": 6.1, "onset_above_band_gap_eV": 0.92, "onset_of_direct_absorption_at_10_per_μm_eV": 6.55, "direct_absorption_at_589_nm_per_μm": 0, "efficiency_of_an_ideal_solar_cell_0.5_μm_thick_by_direct_absorption_percent": 0.0}, "ground_state": {"method": "r²SCAN", "program": "dft", "energy_above_hull_meV_per_atom": 18, "magnetic_order": "none"}, "notes_on_the_results": {"notes": ["Every transition is moved up by 0.84 eV, which makes the least direct gap 5.24 eV, as in HSE06. The band gap in HSE06 is 5.18 eV, and without phonons nothing is absorbed between the two.", "The transition across r²SCAN's least direct gap, at Γ, is forbidden or nearly so: its Kane energy 2|p|²/m is under 0.01 eV. The first transition at that point whose mean Kane energy is 1 eV or more lies 1.25 eV higher.", "Direct absorption that is under 1 per μm, but can still matter in a thick piece, begins at the least direct gap of 5.24 eV.", "Up to 12 eV, the mean ε₂, smoothed by 0.1 eV, has peaks of 7.8 at 8.5 eV and 7.5 at 10.0 eV.", "Spin–orbit coupling, which is left out, narrows the least direct gap by 0.06 eV, and may move the onsets by as much.", "The onsets share the error of HSE06's gap. In our tests on crystals other than halides to which it gave 4 to 6 eV, HSE06 missed 14 measured band gaps by 0.4 eV on average, nearly always too narrow, and 28 edges of absorption by as much, either way."]}, "run_times": {"this_property": ["HSE06 single point with band energies (10 atoms, 4×4×4 k-mesh, bands at 1 k-point): 15 s on 16 vCPUs (Intel Xeon).", "r²SCAN single point with independent-particle optics, 2 runs (10 atoms, 5×5×5 k-mesh): 11 s (1 k-point for the optics, 47 empty bands) and 73 s (59 empty bands, k·p interpolation between the k-points) on 4 vCPUs (Intel Xeon).", "Together these used 9.6 vCPU-minutes."]}}